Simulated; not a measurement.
{"material": "amorphous Ti₅₃Ta₃₆Al₁₁ oxide", "nominal_atomic_percent": {"Al": 3.52, "O": 68.0, "Ta": 11.52, "Ti": 16.96}, "how_its_cells_were_made": "The learned potential PET-MAD-S 1.6 cooled 6 melts of about 100 atoms (starting temperature 3700 to 4200 K) at 82 to 93 K/ps, with its pressure corrected to DFT's, to 45% of their starting temperature, and then to 300 K in a few ps. VASP, in r²SCAN+rVV10 without spin, then relaxed each glass's atoms and volume at 0 K. Springs kept the hot anions from pairing. So fast a quench leaves more disorder than a real glass has, and the composition may really crystallise or unmix.", "cell": "Number 6 of 6. One cell's values scatter about the glass's.", "atoms_in_the_cell": {"Al": 3, "O": 66, "Ta": 11, "Ti": 17}, "structure": {"method": "A learned potential's quench, last relaxed in r²SCAN+rVV10 by our DFT code.", "cubic_cell_side_angstrom": 10.533, "positions_angstrom": {"Al": [[0.03, 8.38, 6.15], [1.7, 0.29, 2.53], [6.04, 8.21, 6.72]], "O": [[2.09, 4.16, 2.9], [7.29, 9.65, 6.99], [6.25, 6.02, 9.49], [1.1, 0.57, 8.36], [3.82, 2.32, 2.55], [7.55, 3.93, 7.65], [10.12, 8.74, 7.83], [6.41, 3.1, 3.38], [8.26, 0.99, 3.78], [5.27, 8.38, 2.68], [2.75, 3.8, 5.27], [8.56, 5.03, 9.94], [5.58, 4.03, 5.78], [3.38, 10.06, 7.2], [3.89, 0.1, 9.98], [2.83, 5.96, 10.11], [2.53, 7.04, 4.74], [10.07, 2.74, 9.4], [6.29, 3.33, 10.29], [7.88, 6.22, 4.11], [1.79, 1.18, 4.13], [2.76, 8.02, 8.43], [0.99, 4.38, 8.35], [5.77, 1.05, 0.74], [6.37, 8.66, 4.96], [9.48, 8.2, 1.06], [1.27, 6.96, 6.89], [0.46, 4.95, 4.62], [8.99, 1.44, 7.41], [1.45, 9.37, 5.84], [1.49, 1.55, 1.34], [10.26, 2.79, 3.16], [7.09, 6.81, 1.39], [5.69, 8.51, 8.46], [5.5, 6.19, 3.93], [8.23, 7.55, 9.13], [6.95, 1.09, 8.97], [8.05, 4.3, 1.92], [10.04, 7.43, 4.76], [8.99, 10.09, 9.64], [1.0, 4.15, 0.67], [3.55, 2.9, 10.36], [3.2, 6.77, 2.47], [0.34, 2.65, 6.05], [4.13, 1.62, 5.38], [6.84, 9.41, 0.55], [2.56, 2.47, 7.61], [6.77, 1.27, 5.72], [5.07, 5.12, 1.26], [8.36, 3.97, 4.75], [5.18, 2.44, 7.92], [9.34, 9.79, 5.7], [6.85, 6.64, 6.84], [8.19, 8.87, 3.32], [9.36, 5.78, 6.95], [0.29, 6.51, 9.54], [4.46, 7.58, 6.13], [0.45, 6.69, 2.46], [1.18, 9.16, 10.16], [3.65, 9.44, 4.58], [8.41, 1.66, 1.23], [3.17, 10.03, 1.99], [4.65, 8.14, 0.31], [0.5, 9.63, 2.88], [5.63, 0.26, 3.1], [3.45, 5.12, 7.6]], "Ta": [[2.52, 9.89, 8.97], [1.19, 3.07, 4.39], [7.65, 10.11, 4.92], [4.89, 9.91, 1.41], [7.84, 5.81, 8.13], [3.88, 3.54, 6.73], [10.07, 8.22, 9.86], [6.87, 4.92, 0.58], [7.09, 2.15, 7.35], [0.65, 2.37, 7.91], [8.44, 2.63, 2.88]], "Ti": [[10.0, 8.25, 2.86], [5.02, 2.07, 9.85], [6.91, 7.48, 3.07], [6.41, 7.91, 9.89], [3.95, 6.49, 0.84], [2.92, 0.19, 5.48], [6.6, 4.66, 4.44], [4.24, 7.59, 4.13], [2.42, 3.03, 1.3], [2.0, 6.05, 8.44], [1.72, 5.96, 3.41], [5.03, 1.84, 3.71], [7.61, 0.5, 0.08], [2.73, 8.11, 6.48], [8.87, 10.15, 7.74], [10.42, 4.48, 9.92], [9.38, 5.64, 5.14]]}}, "density": {"method": "The volume that VASP's r²SCAN+rVV10 gave after the learned potential's quench.", "known_error": "It was 4% from the measured density (root mean square) in 45 oxide glasses and dense films.", "g_per_cm3": 5.6}, "thermal_conductivity": {"method": "Calculated by the harmonic theory of Allen and Feldman, in r²SCAN+rVV10 without spin, by our plane-wave PAW DFT code. That relaxed the cell's atoms again at its volume, to 0.003 eV/Å, and found its force constants by perturbation theory, at 500 eV and Γ. They were interpolated to 4×4×4 wavevectors, with the long-ranged forces of the Born charges. A mode's diffusivity sums its couplings to the others by the heat flux, and we gave that sum's delta function a Gaussian's standard deviation of 1.2 meV, which is four spacings of the lower half of the modes. The modes have Bose–Einstein statistics, and the structure is frozen at every temperature. Anharmonicity, the long free paths of sound waves, any electrons' heat and a film's interfaces are left out.", "known_error": "It usually reads low, and it failed its check on films. For about 55 bulk oxide glasses at room temperature, it gave a median 0.8 of the measured value, and 0.65 to 1.1 for eight in ten. About a quarter of those were measured as diffusivities, which we multiplied by our own heat capacities. For 19 oxide and nitride films the median was 0.8 too, but that range was 0.5 to 1.6, and it predicted the changes between one laboratory's films no better than assuming none. In–Zn and In–Ga–Zn oxides read 0.45 to 0.75, and no oxide of Hf or Zr could be checked. Other temperatures are nearly unchecked, and the cold values can be much lower still, as Si₃N₄'s was at 100 K.", "at_300_k_w_per_m_k": 0.893, "along_x_y_and_z_at_300_k_w_per_m_k": [0.878, 0.915, 0.888], "by_temperature_w_per_m_k": {"100 K": 0.406, "150 K": 0.588, "200 K": 0.722, "250 K": 0.821, "300 K": 0.893, "400 K": 0.988, "500 K": 1.04, "600 K": 1.08}}, "dielectric_response": {"method": "Perturbation theory in r²SCAN+rVV10 by our DFT code, on a shifted 2×2×2 mesh, with the ions' part from the harmonic modes at Γ. One soft mode can dominate that part in a cell.", "known_error": "These weren't themselves checked against measurements. In 356 oxide cells both constants were a median 2% above those of a method in VASP, whose static constant erred by about 25% against measured oxides. That one was 1.6 to 1.8 times too high for five of nine films with much La or Zr, and only 0.4 to 0.6 of the four highest measured constants, those of Nb₂O₅, SrTa₂O₆, LaLuO₃ and a bismuth borate.", "electronic_dielectric_constant": 4.85, "static_dielectric_constant": 23.6, "mean_born_charges_e": {"Al": 3.45, "O": -2.54, "Ta": 6.64, "Ti": 4.95}}, "run_times": ["r²SCAN+rVV10 relaxation, perturbation theory with a field and Allen–Feldman sums in our DFT code (97 atoms): 505 s on 16 vCPUs (AMD EPYC)."]}